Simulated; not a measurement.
{"formula": "Sr2Cu2ZrSe5", "space_group": "C2/m", "property": "band gap under pressure", "method": {"name": "r²SCAN, from cells of slightly less and more volume with the shape and atoms relaxed, at 0 K", "program": "dft", "known_error": "In our tests of r²SCAN on nine mostly stiff crystals without moments, the gap's dE/d ln V was on average 1.0 eV from the measured one and its dE/dP 7 meV per GPa, though a soft crystal's error per GPa can be many times that."}, "notes": ["The remaining notes are on the crystal's structure and ground state.", "r²SCAN puts Cu's and Ag's filled d levels too high, so such a compound's gap is typically 0.6 to 1.1 eV too narrow, and can close."], "values": {"gap_slope_with_pressure_meV_per_GPa": -40.7, "gap_slope_with_log_volume_eV": 2.09, "least_direct_gap_slope_with_log_volume_eV": 1.5, "hydrostatic_bulk_modulus_GPa": 51.3}, "structure": {"cell": {"a": 13.59, "b": 4.043, "c": 9.511, "beta": 116.08}, "sites": [["Sr", "4i", 0.1717, 0, 0.7013], ["Cu", "4i", 0.4467, 0, 0.7157], ["Zr", "2a", 0, 0, 0], ["Se", "2d", 0, 0.5, 0.5], ["Se", "4i", 0.1555, 0, 0.3023], ["Se", "4i", 0.3809, 0, 0.0545]], "relaxed_in": "r²SCAN", "starting_structure": "a calculated one, made by putting other elements into a structure from the Materials Project or the Crystallography Open Database and relaxing it with the learned potential PET-OMat"}, "ground_state": {"method": "r²SCAN", "program": "dft", "energy_above_hull_meV_per_atom": 7, "band_gap_eV": 0.16, "magnetic_order": "none"}, "notes_on_the_results": {"notes": ["With 1% less and more volume (steps of 0.01 in ln V), and the shape and atoms relaxed, the pressure changes by +0.53 and −0.50 GPa, which is a bulk modulus of 51.3 GPa. Each 1% of volume changes a by 0.30%, b by 0.24% and c by 0.42%, and the angles too.", "The r²SCAN gap changes by −20 meV when squeezed and by +22 meV when stretched, so dE/d ln V is 2.09 eV and dE/dP is −40.7 meV per GPa.", "The least direct gap changes by −14 meV when squeezed and by +16 meV when stretched, so its dE/d ln V is 1.50 eV and its dE/dP is −29.2 meV per GPa."]}, "run_times": {"this_property": ["r²SCAN relaxation in a fixed cell, 7 runs (10 atoms, 189 k-points): from 9 s (1 step) to 42 s (5 steps) on 16 vCPUs, summing to 2.5 min.", "r²SCAN single point with band energies, 3 runs (10 atoms, 108 k-points, bands at 179 k-points): 15 to 19 s each on 16 vCPUs (AMD EPYC), summing to 50 s.", "Together these used 53 vCPU-minutes."]}}